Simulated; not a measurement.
{"formula": "Na3AlP3O9N", "space_group": "P2_13", "property": "spin–orbit splittings at the band edges", "method": {"name": "r²SCAN with spin–orbit coupling", "program": "dft", "known_error": "In our tests on 11 semiconductors with no atom heavier than tellurium, r²SCAN's split-off energies were typically 5% under the measured ones (in Carrier and Wei, arXiv:cond-mat/0403409), while its gaps are usually too narrow, and its spin splittings have had only one test against measurement (Sakano et al., arXiv:1205.3005)."}, "notes": ["The bands, and so the gap, were made self-consistent with spin–orbit coupling, with no atom moved.", "Coordinates of k are in the reciprocal axes of the conventional cell.", "The remaining notes are on the crystal's structure and ground state.", "The gap in r²SCAN is typically 20 to 30% too narrow, by our tests."], "values": {"r²SCAN_gap_without_the_coupling_eV": 5.87, "r²SCAN_gap_with_the_coupling_eV": 5.87, "valence_top_at": "near k = (0.33, 0, 0)", "conduction_bottom_at": "Γ", "valence_spin_splitting_meV": 0, "conduction_spin_splitting_meV": 0, "conduction_spin_splitting_coefficient_α_eV_Å": "under 0.05"}, "structure": {"cell": {"a": 9.279}, "sites": [["Na", "4a", 0.0102, 0.0102, 0.0102], ["Na", "4a", 0.3917, 0.3917, 0.3917], ["Na", "4a", 0.7992, 0.7992, 0.7992], ["Al", "4a", 0.5813, 0.5813, 0.5813], ["P", "12b", 0.0784, 0.2406, 0.3293], ["O", "12b", 0.0019, 0.1011, 0.3714], ["O", "12b", 0.0315, 0.8457, 0.2349], ["O", "12b", 0.0511, 0.8375, 0.8099], ["N", "4a", 0.1924, 0.1924, 0.1924]], "relaxed_in": "r²SCAN", "starting_structure": "a measured one from the Crystallography Open Database"}, "ground_state": {"method": "r²SCAN", "program": "dft", "energy_above_hull_meV_per_atom": 0, "magnetic_order": "none"}, "notes_on_the_results": {"notes": ["Without the coupling, neither edge is a threefold level that lies clear of the other bands, so no split-off energy is given.", "Spins at the valence edge: the band's two branches lie within 1 meV of each other. The edge lies 0.113 Å⁻¹ from X, where time reversal makes them meet, and 1.3 meV higher than the band there. That is more than the splitting, so the edge has been moved by something else, and no linear coefficient describes it.", "Spins at the conduction edge: the band's two branches lie within 1 meV of each other. Near Γ they have no splitting that is linear in k, or one with a coefficient under 0.05 eV Å."]}, "run_times": {"this_property": ["r²SCAN+SOC single point with band energies (68 atoms, 3×3×3 k-mesh, with a search for the band edges over many further k-points): 4.5 min on 16 vCPUs (AMD EPYC)."]}}